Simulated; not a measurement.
{"formula": "BaAu2F12", "space_group": "P1", "property": "spin–orbit splittings at the band edges", "method": {"name": "r²SCAN with spin–orbit coupling", "program": "dft", "known_error": "In our tests on 11 semiconductors with no atom heavier than tellurium, r²SCAN's split-off energies were typically 5% under the measured ones (in Carrier and Wei, arXiv:cond-mat/0403409), while its gaps are usually too narrow, and its spin splittings have had only one test against measurement (Sakano et al., arXiv:1205.3005)."}, "notes": ["The bands, and so the gap, were made self-consistent with spin–orbit coupling, with no atom moved.", "Coordinates of k are in the reciprocal axes of the conventional cell.", "The remaining notes are on the crystal's structure and ground state.", "In our tests on compounds of Rh, Ir, Pd, Pt or Au with oxygen or a halogen, the gap in r²SCAN+rVV10 was typically 30 to 50% narrower than HSE06's, which may itself be too wide."], "caution": "The crystal's structure or ground state is in some doubt; see the notes after the results.", "values": {"r²SCAN_gap_without_the_coupling_eV": 2.45, "r²SCAN_gap_with_the_coupling_eV": 2.41, "valence_top_at": "near k = (−0.21, 0.58, 0.17)", "conduction_bottom_at": "zone-boundary point k = (0, 0.5, 0)", "valence_spin_splitting_meV": 73, "conduction_spin_splitting_meV": 0, "conduction_spin_splitting_coefficient_α_eV_Å": "under 0.05"}, "structure": {"cell": {"a": 4.939, "b": 5.432, "c": 9.7, "alpha": 89.68, "beta": 104.31, "gamma": 116.94}, "sites": [["Ba", "1a", 0, 0, 0], ["Au", "1a", 0.4324, 0.3337, 0.7429], ["Au", "1a", 0.9675, 0.4584, 0.259], ["F", "1a", -0.0115, 0.1108, 0.7142], ["F", "1a", 0.0882, 0.5475, 0.0807], ["F", "1a", 0.189, 0.2432, 0.2854], ["F", "1a", 0.3264, 0.7817, 0.3604], ["F", "1a", 0.3881, 0.6181, 0.6447], ["F", "1a", 0.4148, 0.1568, 0.5731], ["F", "1a", 0.4473, 0.5063, 0.9227], ["F", "1a", 0.4794, 0.0489, 0.8546], ["F", "1a", 0.6059, 0.1259, 0.1446], ["F", "1a", 0.7452, 0.6728, 0.2147], ["F", "1a", 0.8368, 0.3599, 0.4259], ["F", "1a", 0.8805, 0.5633, 0.7887]], "relaxed_in": "r²SCAN+rVV10", "starting_structure": "a guess, made by putting other elements into another crystal's structure, and relaxing or resizing it with learned potentials"}, "ground_state": {"method": "r²SCAN+rVV10", "program": "dft", "energy_above_hull_meV_per_atom": 0, "magnetic_order": "none"}, "notes_on_the_results": {"notes": ["Without the coupling, neither edge is a threefold level that lies clear of the other bands, so no split-off energy is given.", "Spins at the valence edge: the band's two branches lie 73 meV apart, with their spins along [3 3 1]. The edge is a valley away from the k-points at which time reversal makes them meet, so it has no linear coefficient. Of such points the band comes nearest to the edge at the zone-boundary point k = (0, 0.5, 0), 25 meV lower, near which its branches part by 2αk, with α of 0.16 eV Å roughly along [1 0 0], 0.06 roughly along [1 2 0], and next to nothing at right angles to both.", "Spins at the conduction edge: the band's two branches lie within 1 meV of each other. Near the zone-boundary point k = (0, 0.5, 0) they have no splitting that is linear in k, or one with a coefficient under 0.05 eV Å. The fit gives about 0.033, which is too small to be resolved here.", "The remaining notes are on the crystal's structure and ground state.", "Only estimates put some other structures of this formula higher, so one may still be lower. They rest partly on a stored DFT result in the DFT code's r²SCAN, shifted by a fit to the scale of the DFT code's r²SCAN+rVV10, and partly on structures that a learned potential relaxed, and DFT didn't."]}, "run_times": {"this_property": ["r²SCAN single point (15 atoms, 60 k-points): 26 s on 4 vCPUs (AMD EPYC).", "r²SCAN single point (15 atoms, 168 k-points): 19 s on 16 vCPUs (AMD EPYC).", "r²SCAN single point with band energies, 2 runs (15 atoms, 60 k-points): 9 s (bands at 29 k-points) and 21 s (bands at 177 k-points) on 16 vCPUs (AMD EPYC).", "r²SCAN+SOC single point with band energies (15 atoms, 60 k-points, with a search for the band edges over many further k-points): 61 s on 16 vCPUs (AMD EPYC).", "Together these used 31 vCPU-minutes."]}}